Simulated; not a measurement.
{"formula": "K3La3UTe8", "space_group": "R-3m", "property": "magnetic ordering temperature, exchange couplings and magnons", "method": {"name": "r²SCAN+rVV10 fit to collinear orders' energies, with a classical Monte Carlo", "program": "The DFT code and UppASD 6.0.2", "known_error": "Our tests had too few crystals with such spins to give its error."}, "notes": ["These values belong to the calculated collinear order, which may well not be the real one, and another order would have others.", "The couplings are from the energies of collinear orders, with the relaxed crystal held. 6 runs were made, in cells of up to 30 atoms. The k-meshes have 18 to 25 points. The order's distortion, which is averaged out of the structure, is left out of these runs too. It lowers the calculated order, so the model can understate that order's stability and its ordering temperature.", "The Curie–Weiss temperature is much rougher than an ordering temperature, and can have the wrong sign where couplings compete.", "With the same couplings, quantum spins S would have mean-field and Curie–Weiss temperatures (S + 1)/S times as large as these classical ones.", "The remaining notes are on the crystal's structure and ground state.", "A partly filled 5f shell has several states in r²SCAN, and a calculation can end in one that is up to 0.1 eV per atom above the lowest, with another gap and another ranking of the magnetic orders.", "The ground state's moments on uranium are the spins alone, without the orbital moments that spin–orbit coupling brings. The real moments on uranium, and their order, may be quite different, or they may vanish.", "With moments on an open 5f shell, the gap in r²SCAN+rVV10 was typically one to two thirds of HSE06's in our tests, both without spin–orbit coupling, which may narrow them.", "With spin–orbit coupling a gap in r²SCAN+rVV10 is usually too narrow, so it needn't be nearer the real one than the gap without.", "r²SCAN+rVV10 can choose the wrong magnetic order, or give one to a crystal that really has none."], "caution": "Some of these results are doubtful; see the notes after them.", "structure": {"cell": {"a": 9.263, "c": 24.395}, "sites": [["K", "9d", 0.5, 0, 0.5], ["La", "9e", 0.5, 0, 0], ["U", "3a", 0, 0, 0], ["Te", "6c", 0, 0, 0.2595], ["Te", "18h", 0.1604, 0.8396, 0.0709]], "relaxed_in": "r²SCAN+rVV10", "starting_structure": "a calculated one from the Alexandria database"}, "values": {"curie_temperature_K": null}, "ground_state": {"method": "r²SCAN+rVV10", "program": "dft", "energy_above_hull_meV_per_atom": 41, "magnetic_order": "ferromagnetic", "kind_of_order_is_decided_in_this_method": false}, "notes_on_the_results": {"notes": ["Those differ slightly, which adds to the error of any difference between the runs, and can by itself fail a check.", "Because of the f moments of U, none of the figures below is given as a value.", "They are fitted to E = −Σ J e·e over pairs of unit vectors, so a positive J favours parallel spins. There are 2 couplings, out to 9.7 Å, which take in those of longer bonds. The fit misses the energies by 0.09 meV per spin, where those energies span 29 meV per spin. The spins are U 2.0 μB, by the orders' net moments. Spin–orbit coupling is left out, and the functional describes the f moments of U badly, so what follows may be far from the truth.", "The chief couplings in meV, each with the first atom's number of such neighbours: U–U +7.31 (6 at 9.26 Å), −0.04 (6 at 9.73 Å).", "All of one atom's couplings add up to: U +43.6 meV.", "Cooled in UppASD, the model ends in another collinear order, 0.26 meV per spin below this order. That gain is 1.2% of the cooled state's energy. In that state the U–U pairs at 9.73 Å that are parallel in this order have a mean cosine of −1.00.", "In a classical Monte Carlo (UppASD) the cooled state orders at 93 K, against 171 K in mean field. That state isn't the collinear order that was calculated. In one direction its order has next to no stiffness, since its layers or chains are hardly coupled or since couplings cancel, and a lone layer or chain of such spins never quite orders. So the Monte Carlo's figure is only an estimate: the temperature at which the order spreads across the finite sample that was simulated, or across one of its layers. Whether and where the real crystal orders would depend on its anisotropy and on quantum fluctuations, which are left out. The Curie–Weiss temperature is +169 K for these classical spins.", "The remaining notes are on the crystal's structure and ground state.", "A distortion to a lower symmetry shifts atoms by up to 0.02 Å, which is averaged out in the structure that is given."]}, "run_times": {"this_property": ["r²SCAN+rVV10 single point, 4 runs (30 atoms, spin-polarised): from 46 s (18 k-points) to 69 s (24 k-points) on 16 vCPUs (Intel Xeon), summing to 3.8 min.", "r²SCAN+rVV10 single point, 2 runs (30 atoms, 25 k-points, spin-polarised): 97 s to 2.3 min each on 16 vCPUs (Intel Xeon).", "UppASD, classical Heisenberg Monte Carlo temperature scan with the model's ground state (1 spin and 6 couplings per cell, supercells of some thousands of spins): 52 s on 16 vCPUs (AMD EPYC).", "Together these used 2.3 vCPU-hours."]}}